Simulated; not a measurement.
{"formula": "K4CaPu3O12", "space_group": "Im-3m", "property": "a calculation that gave no result", "of": {"calculation": "the phonons' Boltzmann equation", "settings": {"functional": "r2SCAN", "temperature": 300, "grain": 100}}, "method": {"name": "the phonons' Boltzmann equation, for the crystal as relaxed in r²SCAN", "program": "dft"}, "notes": ["The remaining notes are on the crystal's structure and ground state.", "A partly filled 5f shell has several states in r²SCAN, and a calculation can end in one that is up to 0.1 eV per atom above the lowest, with another gap and another ranking of the magnetic orders.", "r²SCAN puts the filled 5f levels of plutonium too high and the empty ones too low, so the real gap may be much wider than r²SCAN's, as it was by 1.5 to 2 eV in our tests of three dioxides.", "The ground state's two gaps alone don't show whether spin–orbit coupling has inverted the bands.", "With spin–orbit coupling a gap in r²SCAN is usually too narrow, unless the bands are inverted, so it needn't be nearer the real one than the gap without.", "r²SCAN can choose the wrong magnetic order, or give one to a crystal that really has none."], "caution": "Some of these results are doubtful; see the notes after them.", "structure": {"cell": {"a": 8.507}, "sites": [["K", "8c", 0.25, 0.25, 0.25], ["Ca", "2a", 0, 0, 0], ["Pu", "6b", 0, 0.5, 0.5], ["O", "12d", 0.25, 0, 0.5], ["O", "12e", 0.2749, 0, 0]], "relaxed_in": "r²SCAN", "starting_structure": "a calculated one from the Alexandria database"}, "ground_state": {"method": "r²SCAN", "program": "dft", "energy_above_hull_meV_per_atom": 0, "magnetic_order": "ferromagnetic"}, "notes_on_the_results": {"notes": ["The conductivity isn't settled, since the fitted force constants miss the harmonic forces by 7.0%, where the limit is 5%. That is a failure of the fit, which in a magnet or a metal can come of the electrons changing their state as the atoms move.", "The remaining notes are on the crystal's structure and ground state.", "The ground state's moments on plutonium are the spins alone, without the orbital moments that spin–orbit coupling brings. The real moments on plutonium, and their order, may be quite different, or they may vanish."]}, "run_times": {"this_calculation": ["Drawing of randomly displaced supercells: 2 s on 4 vCPUs (AMD EPYC).", "r²SCAN single point, with its SCF unconverged, 26 runs (spin-polarised): from 14 min (60 atoms, 32 k-points) to 2.3 h (100 atoms, 16 k-points) on 16 vCPUs, summing to 17 h.", "r²SCAN single point, 29 runs (spin-polarised): from 13 min (60 atoms, 32 k-points) to 4.2 h (100 atoms, 36 k-points) on 32 vCPUs, summing to 26 h.", "r²SCAN single point, 9 runs (spin-polarised): from 5.8 min (60 atoms, 18 k-points) to 2.3 h (100 atoms, 16 k-points) on 16 vCPUs, summing to 5.3 h.", "PBEsol+U single point, 5 runs (20 atoms, spin-polarised): from 13 s (3×3×3 k-mesh) to 21 s (5×5×5 k-mesh) on 4 vCPUs (Intel Xeon), summing to 75 s.", "PBEsol+U search for the lowest filling of the orbitals, 2 runs (20 atoms, 2×2×2 k-mesh, spin-polarised, light settings): 8 s to 1.9 min each on 4 vCPUs (Intel Xeon).", "PBEsol+U relaxation (20 atoms, 3×3×3 k-mesh, spin-polarised, 4 steps): 49 s on 4 vCPUs (Intel Xeon).", "PBEsol+U single point with band energies (20 atoms, 5×5×5 k-mesh, bands at 21 k-points, spin-polarised): 10 s on 16 vCPUs (Intel Xeon).", "PBEsol+U single point with band energies, 2 runs (20 atoms, 5×5×5 k-mesh, spin-polarised): 50 s (bands at 20 k-points) and 55 s (bands at 12 k-points) on 4 vCPUs (Intel Xeon).", "PBEsol+U DFPT permittivity and Born charges with their ground state (20 atoms, 5×5×5 k-mesh, 6×6×6 k-mesh for the field's response in a reduced basis, spin-polarised): 4.3 min on 16 vCPUs (Intel Xeon).", "phono3py, harmonic phonons, after a fit of force constants to given forces (20 atoms, 343 q-points): 17 s on 16 vCPUs (AMD EPYC).", "Together these used 1183 vCPU-hours."]}}